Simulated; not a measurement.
{"formula": "Cu2FeGeSe4", "space_group": "I-42m", "property": "infrared spectrum", "method": {"name": "r²SCAN, from the harmonic vibrations at Γ and the Born charges, with those charges from Berry phases, and with the electronic permittivity in PBEsol+U (U = 3.5 eV on Fe)", "program": "dft", "known_error": "In our tests of r²SCAN on 200 measured infrared and Raman lines of 41 crystals, half of the frequencies were within 1.6% and nine in ten within 7%, soft ones worst, but no intensity was compared with a measurement; none of those tests was on a magnet."}, "notes": ["By symmetry, the optical modes are 2A1 + 2B1, seen in Raman spectra alone; 4B2 + 6E, seen in both Raman and infrared spectra; and A2, seen in neither.", "Only a few kinds of bond are examined in naming a mode's motion, so it may also stretch others.", "The magnetic order has less symmetry than the atoms, and the modes are averaged over its domains, so any splitting that it causes is left out.", "The lines are at their harmonic, transverse frequencies. Stability away from Γ wasn't calculated. Intensities are areas, averaged over directions and for a mole of the formula as it's written. A relative one has the largest as 100, and is null where symmetry forbids the line. Brackets give the direction of the field that is absorbed. Only the main shares of the kinetic energy are given.", "The remaining notes are on the crystal's structure and ground state.", "r²SCAN can choose the wrong magnetic order, or give one to a crystal that really has none."], "caution": "Some of these results are doubtful; see the notes after them.", "values": {"infrared_active_lines": 10, "strongest_line_cm-1": 246, "its_intensity_km_per_mol": 288, "total_intensity_km_per_mol": 716, "lines": [{"frequency_cm-1": 69, "symmetry": "E (⊥ c)", "relative_intensity": 0, "raman_active": true, "kinetic_energy": "Se 43%, Cu 34%, Fe 17%"}, {"frequency_cm-1": 74, "symmetry": "B1", "relative_intensity": null, "raman_active": true, "kinetic_energy": "Cu 73%, Se 27%"}, {"frequency_cm-1": 91, "symmetry": "B2 (∥ c)", "relative_intensity": 0, "raman_active": true, "kinetic_energy": "Se 47%, Fe 29%, Ge 24%"}, {"frequency_cm-1": 93, "symmetry": "E (⊥ c)", "relative_intensity": 0, "raman_active": true, "kinetic_energy": "Cu 43%, Se 39%"}, {"frequency_cm-1": 156, "symmetry": "B2 (∥ c)", "relative_intensity": 5, "raman_active": true, "kinetic_energy": "Cu 77%, Se 15%", "motion": "stretches Cu–Se"}, {"frequency_cm-1": 167, "symmetry": "A1", "relative_intensity": null, "raman_active": true, "kinetic_energy": "Se 100%"}, {"frequency_cm-1": 168, "symmetry": "E (⊥ c)", "relative_intensity": 0, "raman_active": true, "kinetic_energy": "Cu 55%, Se 22%", "motion": "stretches Cu–Se"}, {"frequency_cm-1": 179, "symmetry": "A2", "relative_intensity": null, "raman_active": false, "kinetic_energy": "Se 100%", "motion": "stretches Cu–Se"}, {"frequency_cm-1": 192, "symmetry": "A1", "relative_intensity": null, "raman_active": true, "kinetic_energy": "Se 100%"}, {"frequency_cm-1": 194, "symmetry": "E (⊥ c)", "relative_intensity": 30, "raman_active": true, "kinetic_energy": "Se 56%, Cu 44%", "motion": "stretches Cu–Se"}, {"frequency_cm-1": 213, "symmetry": "B1", "relative_intensity": null, "raman_active": true, "kinetic_energy": "Se 73%, Cu 27%", "motion": "stretches Cu–Se"}, {"frequency_cm-1": 222, "symmetry": "E (⊥ c)", "relative_intensity": 47, "raman_active": true, "kinetic_energy": "Fe 56%, Se 42%"}, {"frequency_cm-1": 232, "symmetry": "B2 (∥ c)", "relative_intensity": 2, "raman_active": true, "kinetic_energy": "Se 51%, Fe 40%"}, {"frequency_cm-1": 246, "symmetry": "E (⊥ c)", "relative_intensity": 100, "raman_active": true, "kinetic_energy": "Ge 59%, Se 41%", "motion": "stretches Ge–Se"}, {"frequency_cm-1": 262, "symmetry": "B2 (∥ c)", "relative_intensity": 62, "raman_active": true, "kinetic_energy": "Ge 50%, Se 31%, Fe 18%", "motion": "stretches Ge–Se"}]}, "structure": {"cell": {"a": 5.611, "c": 11.005}, "sites": [["Cu", "4d", 0, 0.5, 0.25], ["Fe", "2a", 0, 0, 0], ["Ge", "2b", 0, 0, 0.5], ["Se", "8i", 0.2519, 0.2519, 0.128]], "relaxed_in": "r²SCAN", "starting_structure": "a calculated one from the Materials Project"}, "ground_state": {"method": "r²SCAN", "program": "dft", "energy_above_hull_meV_per_atom": 12, "magnetic_order": "antiferromagnetic"}, "notes_on_the_results": {"notes": ["HSE06 gave no electronic permittivity. The response to a field didn't converge with the k-points of our usual mesh, and no finer one was run. So PBEsol stood in for HSE06, with a U of 3.5 eV on Fe. In our tests PBEsol+U's value was 8 to 34% above HSE06's in seven magnets, and 81% in one with a narrow gap, so it doesn't compare well with another crystal's in HSE06.", "The Born charges, as means over directions and each element's atoms, are 0.80 for Cu, 1.43 for Fe, 2.43 for Ge and −1.36 for Se. A line's dipole needn't follow from the mean Born charges, since their principal values run from −1.94 to −0.90 for Se.", "The highest longitudinal wave lies at 268 cm⁻¹.", "The remaining notes are on the crystal's structure and ground state.", "Without a U, the gap in r²SCAN of a compound with moments on an open d shell can be several times too narrow."]}, "run_times": {"this_property": ["r²SCAN finite-difference Γ-point phonons with their ground state (16 atoms, 120 k-points, spin-polarised): 59 min on 16 vCPUs (AMD EPYC).", "r²SCAN single point with Berry-phase polarisation, 25 runs (16 atoms, 7×7×7 k-mesh, spin-polarised): 6.8 to 16 min each on 16 vCPUs (AMD EPYC), summing to 5.8 h.", "HSE06 single point (16 atoms, 30 k-points, spin-polarised): 2.0 min on 16 vCPUs (AMD EPYC).", "HSE06 DFPT permittivity and Born charges with their ground state (16 atoms, 30 k-points, spin-polarised): 96 min on 32 vCPUs (AMD EPYC).", "PBEsol+U single point, 4 runs (16 atoms, spin-polarised): from 17 s (30 k-points) to 24 s (25 k-points, light settings) on 4 vCPUs (AMD EPYC), summing to 80 s.", "PBEsol+U single point (16 atoms, 120 k-points, spin-polarised): 21 s on 16 vCPUs (AMD EPYC).", "PBEsol+U search for the lowest filling of the orbitals, 2 runs (16 atoms, 15 k-points, spin-polarised, light settings): 15 to 22 s each on 4 vCPUs (AMD EPYC).", "PBEsol+U single point with band energies, 3 runs (16 atoms, 120 k-points, spin-polarised): from 21 s (bands at 5 k-points) to 78 s (bands at 140 k-points) on 16 vCPUs (AMD EPYC), summing to 2.1 min.", "PBEsol+U DFPT permittivity and Born charges with their ground state, 2 runs (16 atoms, spin-polarised): 24 min (120 k-points) and 4.3 h (480 k-points) on 32 vCPUs.", "Together these used 312 vCPU-hours."]}}